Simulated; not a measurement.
{"formula": "TaNiS5", "space_group": "Cmcm", "property": "lattice thermal conductivity", "of": {"temperature_K": 600}, "method": {"name": "the phonons' Boltzmann equation with three-phonon, four-phonon and isotope scattering but none by electrons, and wave-like tunnelling between branches, on forces from r²SCAN+rVV10", "program": "The DFT code, phono3py 4.13 and FourPhonon 1.3, with our own scripts for the force constants", "known_error": "In our test on six metals, against the lattice's part in published calculations that have the electrons' scattering, three came within 15% and three were about 2 to 4 times too high, and four carbides and nitrides that we checked for their high values were 4 to 9 times too high."}, "notes": ["The crystal is taken as perfectly ordered, and any mixing of its elements on one kind of site, as in a solid solution, would usually lower the conductivity, and greatly if their masses differ widely.", "The conductivity is a mean over directions, for the perfect lattice as it is at 0 K, whether or not that survives to this temperature.", "The force constants were fitted to the forces in 100 randomly displaced supercells, without the long-range forces of Born charges, which need a gap.", "Across weak bonds the value is the least sure: in three layered crystals, other random supercells moved it by 11 to 24%, and the ratio of the best direction to the worst by up to 37%.", "The strongest bonds set the cubic forces' share, which says little of a loosely held atom.", "The carriers' medians are weighted by the heat that each mode carries, and that of the free path needn't be the product of the other two. These medians follow whichever modes still carry the heat, so more scattering can raise them.", "The carriers' speed along a direction is only its part that way, and the figures that name no direction are of the mean.", "Branches are counted from the lowest at each wavevector.", "The phonons' mesh has 450 wavevectors, and a listed mode's share of the heat is that of all its equivalent wavevectors together. The modes nearest Γ also stand for the longer waves that the mesh misses, so their shares, and those of the lowest frequencies, depend on the mesh.", "Tunnelling between branches is in the conductivity, and is left out of the shares of the heat and of the medians.", "An element's sites are numbered in the order in which the structure lists them.", "The heat capacity and the diffusivity too are the vibrations' alone.", "The supercells' electrons are smeared by 0.2 eV, which weakens any anomaly that comes from the Fermi surface.", "Wavevectors q are in the reciprocal axes of the conventional cell. After ≡ comes the shortest equivalent one.", "The values leave out spin–orbit coupling."], "structure": {"cell": {"a": 3.301, "b": 12.06, "c": 13.012}, "sites": [["Ni", "4a", 0, 0, 0], ["Ta", "4c", 0, 0.4976, 0.25], ["S", "4c", 0, 0.8445, 0.25], ["S", "8f", 0, 0.1032, 0.1437], ["S", "8f", 0, 0.3995, 0.0739]], "relaxed_in": "r²SCAN+rVV10", "starting_structure": "a guess, made by putting other elements into another crystal's structure, and relaxing or resizing it with learned potentials"}, "values": {"conductivity_W_per_m_K": 5.9, "conductivity_by_axis_W_per_m_K": {"a": 11, "b": 1.3, "c": 5.3}, "isotopically_pure_conductivity_W_per_m_K": 5.9, "conductivity_in_100_nm_grains_W_per_m_K": 4.3, "conductivity_by_axis_within_one_100_nm_grain_W_per_m_K": {"a": 8.3, "b": 0.67, "c": 4.0}, "frequency_below_which_heat_is_carried_in_100_nm_grains_cm-1": {"50%": 76, "90%": 180}, "percent_of_heat_by_the_lowest_three_branches_in_100_nm_grains": 39, "lattice_thermal_diffusivity_mm2_per_s": 2.7, "isochoric_heat_capacity_MJ_per_m3_K": 2.17, "heat_carriers": {"median_free_path_nm": 23, "median_speed_km_per_s": 2.7, "median_lifetime_ps": 6.0, "percent_of_heat_capacity_that_carries_half_the_heat": 2.0}, "heat_carriers_along_the_best_direction": {"median_speed_km_per_s": 2.5, "median_lifetime_ps": 5.2, "percent_of_heat_capacity_that_carries_half_the_heat": 1.7}, "heat_carriers_along_the_worst_direction": {"median_speed_km_per_s": 1.8, "median_lifetime_ps": 36, "percent_of_heat_capacity_that_carries_half_the_heat": 0.1}, "frequency_below_which_heat_is_carried_cm-1": {"50%": 56, "90%": 152}, "percent_of_heat_by_frequency_cm-1": {"0 to 25": 9, "25 to 50": 35, "50 to 75": 15, "75 to 100": 13, "100 to 125": 12, "125 to 150": 5, "150 to 175": 2, "175 to 200": 1, "200 to 225": 0, "225 to 250": 1, "over 250": 5}, "percent_of_heat_by_branch": {"1": 13, "2": 14, "3": 19, "4": 5, "5": 19, "6": 7, "7 to 42": 22}, "modes_that_carry_the_most_heat": [{"branch": 3, "at": "q = (1/15, 1/5, 0)", "equivalent_wavevectors": 4, "frequency_cm-1": 39, "speed_km_per_s": 5.4, "lifetime_ps": 31, "percent_of_heat": 3.6}, {"branch": 3, "at": "q = (1/15, 0, 0)", "equivalent_wavevectors": 2, "frequency_cm-1": 38, "speed_km_per_s": 5.5, "lifetime_ps": 34, "percent_of_heat": 2.6}, {"branch": 5, "at": "q = (0, 1/5, 1/3)", "equivalent_wavevectors": 4, "frequency_cm-1": 49, "speed_km_per_s": 5.2, "lifetime_ps": 18, "percent_of_heat": 2.4}, {"branch": 3, "at": "q = (1/15, 2/5, 0)", "equivalent_wavevectors": 4, "frequency_cm-1": 41, "speed_km_per_s": 4.9, "lifetime_ps": 24, "percent_of_heat": 2.0}, {"branch": 3, "at": "q = (0, 1/5, 0)", "equivalent_wavevectors": 2, "frequency_cm-1": 15, "speed_km_per_s": 2.7, "lifetime_ps": 140, "percent_of_heat": 1.8}, {"branch": 5, "at": "q = (0, 0, 1/3)", "equivalent_wavevectors": 2, "frequency_cm-1": 48, "speed_km_per_s": 5.2, "lifetime_ps": 19, "percent_of_heat": 1.7}, {"branch": 2, "at": "q = (1/15, 4/5, 0)", "equivalent_wavevectors": 4, "frequency_cm-1": 42, "speed_km_per_s": 4.3, "lifetime_ps": 27, "percent_of_heat": 1.6}, {"branch": 5, "at": "q = (0, 2/5, 1/3)", "equivalent_wavevectors": 4, "frequency_cm-1": 49, "speed_km_per_s": 5.0, "lifetime_ps": 17, "percent_of_heat": 1.5}], "heat_capacity_weighted_anharmonic_linewidth_percent_of_frequency": 2.2, "cubic_forces_at_classical_thermal_displacements_percent_of_harmonic": 25, "four_phonon_percent_of_heat_carrying_phonons_scattering": 11, "tunnelling_percent_of_conductivity": 5}, "ground_state": {"method": "r²SCAN+rVV10", "program": "dft", "energy_above_hull_meV_per_atom": 83, "magnetic_order": "none"}, "notes_on_the_results": {"notes": ["In r²SCAN+rVV10 the crystal has no gap, or one of under 0.1 eV. Heat that electrons carry, which is most of a good metal's, is left out, and so is their scattering of phonons. In our test, InAs, InSb and black phosphorus, whose calculated gaps are under 0.1 eV, came within 13% of their measured conductivities. Cu, TiC and θ-TaN came within 15% of the lattice's part in published calculations that have that scattering, but W was 4 times as high. Al was about 2 to 3.5 times as high as published even without it. TiN, HfN, TaC and NbC, which were checked for their high values, were 4 to 9 times as high as published lattice parts.", "The conductivity would be 15% higher without four-phonon scattering, and 8% lower in the relaxation-time approximation.", "Our own correction for the longest sound waves, which phono3py's mesh samples poorly, gives 8% of the conductivity.", "The grains' walls are taken to scatter every phonon. The conductivity in grains includes 0.27 W/(m K) of tunnelling, which was calculated again with the walls' scattering added to the modes' widths. The values by axis within one grain include tunnelling.", "Tunnelling isn't calculated again for the mean values without four-phonon scattering and with one isotope of each element, but is held at 0.28 W/(m K).", "By the fitted force constants, the lowest optical mode at Γ is 50 cm⁻¹, moving the atoms mostly along b, with 71% of its kinetic energy on Ta and 29% on S (13% on S2 and 10% on S1); and the lowest mode of the waves that double the cell, at the zone-boundary point q = (1, 0, 0) ≡ (0, 1, 0), is 15 cm⁻¹, moving the atoms mostly along c, with 47% of its kinetic energy on Ta, 39% on S (16% on S2 and 16% on S3) and 14% on Ni. Under 40 cm⁻¹ the fit can be off by tens of cm⁻¹, and can hide a weak instability. A mode can be low because its atoms are heavy, so these shares needn't show which atom is held most loosely.", "A separate calculation of its harmonic spectrum, by frozen waves, found no imaginary mode at its own wavevectors."]}, "run_times": {"this_property": ["Drawing of randomly displaced supercells: 2 s on 4 vCPUs (Intel Xeon).", "r²SCAN+rVV10 single point, 104 runs: from 11 s (42 atoms, 32 k-points) to 2.8 min (70 atoms, 32 k-points) on 16 vCPUs, summing to 69 min.", "phono3py and FourPhonon, phonon Boltzmann transport with three-phonon scattering and randomly sampled four-phonon processes, after a fit of force constants to given forces (14 atoms, 450 three-phonon q-points): 3.5 min on 16 vCPUs (AMD EPYC).", "Together these used 19 vCPU-hours."]}}